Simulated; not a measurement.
{"material": "amorphous Al₀.₇Si₀.₃O₁.₆₅ on Ge", "family": "amorphous insulators on silicon, germanium and other cubic channels", "design": {"channel": "Ge", "host": "Al", "guest": "Si", "share": 0.3, "nitrogen": 0}, "what": "one periodic stack of amorphous Al₀.₇Si₀.₃O₁.₆₅ and Ge(001), with two interfaces", "formula": "Al40Ge88O110Si17", "method": "A stack is periodic, with two abrupt interfaces on Ge(001), and has no native oxide, interlayer, hydrogen or fixed charge. The insulator has just enough extra anions to take the electrons of the faces' cut bonds. The insulator was melted and quenched between the faces by the learned potential PET-MAD, with every mass set to 25 u, under restraints that keep the channel whole, its back bonds free of anions, the anions apart and the film unpolarised. Then r²SCAN relaxed it for up to about eight steps at one k-point, with the channel's inner planes held, and lined up the two sides by the potentials at their atoms. The insulator's edges are medians over 6 cells of the glass alone, which PET-MAD quenched and r²SCAN relaxed. They are from PBE0 with 1/ε∞ of exact exchange, in one snapshot of PET-MAD's zero-point and 300 K vibrations. The channel's edges are HSE06's at r²SCAN's lattice, with the valence edge raised as spin–orbit coupling raises r²SCAN's. The code is our DFT code, but for the channel's lattice and spin–orbit shift and the glass's ε∞, which are VASP's.", "check_against_measurements": {"summary": "This method failed its check, against internal photoemission from one group on 12 channels and photoemission from seven groups on silicon. Between channels, a change in the insulator's conduction edge over the channel's valence edge was 0.68 eV off (root mean square), where 0.5 was allowed and predicting no change gives 0.70. A change of insulator was 0.69 eV off for electrons, against 0.64, and 0.87 for holes, against 0.92. Without silica, both were about twice as far off as predicting no change. Against internal photoemission, the conduction edges of insulators other than silica lay 0.5 eV too low on silicon, on average, and 0.5 eV too high on germanium. Barriers for holes were 0.7 eV too high on average, and Al₂O₃'s and HfO₂'s on silicon 0.9 to 2.3 eV too high. Nine of the alloy channels weren't compared, SiGe among them. The channel's gap, which the barrier for electrons subtracts, is unchecked, as are the density, the permittivity and the bonds.", "properties": {}}, "caveats": ["The potential feels no long-range field, and it sets where the ions near the interface end up, and so the interface's dipole. Melting eight pairs again in r²SCAN moved their mean barriers by up to 0.7 eV, and the standard errors leave that out.", "A stack has a gap if r²SCAN gives it over 0.3 eV at its one k-point. The others are averaged in, and the mean is unsound if they are the majority.", "By our own rule, a cell is partly crystallised if its cations' strongest Bragg peak is over half a perfect crystal's. Glassy ones have 0.15 to 0.4 of it, and some lie between.", "The hybrid's gaps of these glasses can miss those of real films by about 2 eV either way. Silica's is 9.9 eV against a measured 8.9 (Afanas'ev and Stesmans, 2000)."], "against_photoemission": "This very pair wasn't compared. In the check's Al₂O₃ on Ge, the insulator's conduction edge over the channel's valence edge is 0.58 eV above one group's measured value, and the barrier for holes is 0.48 eV above what follows from that group's gap of the insulator. This design may miss by another amount.", "this_stack": {"electron_barrier_ev": 3.262, "hole_barrier_ev": 3.984, "r2scan_gap_at_one_k_point_ev": 0.684}, "mean_of_all_stacks": {"electron_barrier_ev": 3.551, "hole_barrier_ev": 3.696, "percent_with_a_gap": 90.0}, "partly_crystallised": false, "strongest_bragg_peak_of_the_cations": 0.211, "mean_atom_of_the_channel_faces": {"bonds_to_insulator_anions": 2.125, "bonds_to_insulator_cations": 0.062, "bonds_along_the_face": 0.0, "share_with_under_four_bonds": 0.0}, "largest_force_left_ev_angstrom": 0.035, "quench_ps": 13.8, "structure_from_learned_potential": {"lattice_angstrom": [[11.361, 0.0, 0.0], [0.0, 11.361, 0.0], [0.0, 0.0, 32.096]], "sites_fractional": [["Ge", 0.9776, 0.9633, 0.4444], ["Ge", 0.2684, 0.2688, 0.433], ["Ge", 0.955, 0.4781, 0.4558], ["Ge", 0.3017, 0.7709, 0.4465], ["Ge", 0.4977, 0.0133, 0.4408], ["Ge", 0.7705, 0.2608, 0.4326], ["Ge", 0.496, 0.4706, 0.4407], ["Ge", 0.7561, 0.7666, 0.4394], ["Ge", 0.1155, 0.3899, 0.4026], ["Ge", 0.3738, 0.1255, 0.393], ["Ge", 0.1351, 0.8649, 0.4037], ["Ge", 0.392, 0.6258, 0.3999], ["Ge", 0.6338, 0.377, 0.393], ["Ge", 0.8918, 0.1177, 0.3975], ["Ge", 0.6322, 0.8901, 0.3971], ["Ge", 0.8757, 0.6254, 0.4017], ["Ge", 0.0069, 0.2548, 0.3551], ["Ge", 0.245, 0.9943, 0.3546], ["Ge", 0.0066, 0.7466, 0.3569], ["Ge", 0.2504, 0.5078, 0.3567], ["Ge", 0.5032, 0.251, 0.3523], ["Ge", 0.7566, 0.0083, 0.353], ["Ge", 0.5069, 0.7559, 0.3549], ["Ge", 0.7554, 0.5071, 0.3533], ["Ge", 0.125, 0.125, 0.3097], ["Ge", 0.375, 0.375, 0.3097], ["Ge", 0.125, 0.625, 0.3097], ["Ge", 0.375, 0.875, 0.3097], ["Ge", 0.625, 0.125, 0.3097], ["Ge", 0.875, 0.375, 0.3097], ["Ge", 0.625, 0.625, 0.3097], ["Ge", 0.875, 0.875, 0.3097], ["Ge", 0.0, 0.0, 0.2655], ["Ge", 0.25, 0.25, 0.2655], ["Ge", 0.0, 0.5, 0.2655], ["Ge", 0.25, 0.75, 0.2655], ["Ge", 0.5, 0.0, 0.2655], ["Ge", 0.75, 0.25, 0.2655], ["Ge", 0.5, 0.5, 0.2655], ["Ge", 0.75, 0.75, 0.2655], ["Ge", 0.125, 0.375, 0.2212], ["Ge", 0.375, 0.125, 0.2212], ["Ge", 0.125, 0.875, 0.2212], ["Ge", 0.375, 0.625, 0.2212], ["Ge", 0.625, 0.375, 0.2212], ["Ge", 0.875, 0.125, 0.2212], ["Ge", 0.625, 0.875, 0.2212], ["Ge", 0.875, 0.625, 0.2212], ["Ge", 0.0, 0.25, 0.177], ["Ge", 0.25, 0.0, 0.177], ["Ge", 0.0, 0.75, 0.177], ["Ge", 0.25, 0.5, 0.177], ["Ge", 0.5, 0.25, 0.177], ["Ge", 0.75, 0.0, 0.177], ["Ge", 0.5, 0.75, 0.177], ["Ge", 0.75, 0.5, 0.177], ["Ge", 0.125, 0.125, 0.1327], ["Ge", 0.375, 0.375, 0.1327], ["Ge", 0.125, 0.625, 0.1327], ["Ge", 0.375, 0.875, 0.1327], ["Ge", 0.625, 0.125, 0.1327], ["Ge", 0.875, 0.375, 0.1327], ["Ge", 0.625, 0.625, 0.1327], ["Ge", 0.875, 0.875, 0.1327], ["Ge", 0.0017, 0.004, 0.0847], ["Ge", 0.2509, 0.2494, 0.0876], ["Ge", 0.9955, 0.5035, 0.0932], ["Ge", 0.2502, 0.7527, 0.0865], ["Ge", 0.5032, 0.9977, 0.0864], ["Ge", 0.7526, 0.2463, 0.089], ["Ge", 0.4989, 0.4994, 0.0879], ["Ge", 0.7499, 0.7521, 0.0889], ["Ge", 0.1149, 0.3808, 0.0511], ["Ge", 0.3806, 0.1276, 0.0423], ["Ge", 0.1294, 0.8765, 0.0386], ["Ge", 0.3799, 0.6269, 0.0423], ["Ge", 0.618, 0.3629, 0.047], ["Ge", 0.8657, 0.1242, 0.0404], ["Ge", 0.6423, 0.8822, 0.041], ["Ge", 0.8587, 0.6059, 0.049], ["Ge", 0.9769, 0.2856, 0.0044], ["Ge", 0.2886, 0.9884, 0.9944], ["Ge", 0.9948, 0.7199, 0.0078], ["Ge", 0.2312, 0.5053, 0.0059], ["Ge", 0.5212, 0.2317, 0.9967], ["Ge", 0.7328, 0.0202, 0.9841], ["Ge", 0.5441, 0.719, 0.0009], ["Ge", 0.7323, 0.4821, 0.9998], ["Si", 0.1064, 0.1941, 0.681], ["O", 0.0625, 0.0049, 0.7403], ["O", 0.1999, 0.6762, 0.568], ["O", 0.0466, 0.0358, 0.486], ["Al", 0.2079, 0.5814, 0.6149], ["Al", 0.7885, 0.0049, 0.6294], ["O", 0.2238, 0.4723, 0.8755], ["O", 0.4082, 0.3409, 0.7315], ["Al", 0.1439, 0.9518, 0.9099], ["O", 0.111, 0.3304, 0.5458], ["O", 0.4987, 0.8876, 0.5568], ["Al", 0.9501, 0.3704, 0.7201], ["O", 0.2638, 0.4226, 0.9631], ["O", 0.8187, 0.8853, 0.8133], ["Si", 0.1188, 0.7939, 0.5776], ["O", 0.9694, 0.5255, 0.5145], ["O", 0.7709, 0.6074, 0.8094], ["Si", 0.9557, 0.2984, 0.813], ["Si", 0.5881, 0.2423, 0.8328], ["Si", 0.1652, 0.9538, 0.8302], ["O", 0.9186, 0.7151, 0.9611], ["O", 0.5338, 0.4274, 0.5823], ["O", 0.2091, 0.2399, 0.7122], ["O", 0.2618, 0.8274, 0.7105], ["Al", 0.5043, 0.8275, 0.7617], ["O", 0.0592, 0.291, 0.8464], ["O", 0.2389, 0.486, 0.5127], ["Si", 0.4012, 0.3887, 0.5911], ["Al", 0.486, 0.7453, 0.591], ["Al", 0.902, 0.1052, 0.9113], ["O", 0.9373, 0.9415, 0.6238], ["O", 0.0546, 0.9041, 0.859], ["Al", 0.6156, 0.5863, 0.7975], ["O", 0.1821, 0.0903, 0.8258], ["O", 0.1268, 0.6279, 0.984], ["Si", 0.1686, 0.694, 0.9396], ["O", 0.0282, 0.4807, 0.6946], ["Si", 0.1192, 0.9973, 0.5279], ["O", 0.1307, 0.0567, 0.6653], ["O", 0.2307, 0.4621, 0.7323], ["O", 0.4952, 0.7534, 0.7086], ["O", 0.1382, 0.8304, 0.9424], ["O", 0.2596, 0.9191, 0.8706], ["O", 0.3022, 0.6628, 0.9357], ["Al", 0.4034, 0.952, 0.5179], ["O", 0.2605, 0.9909, 0.5236], ["Al", 0.8517, 0.5029, 0.5558], ["O", 0.0861, 0.4935, 0.5959], ["O", 0.4552, 0.9217, 0.81], ["O", 0.014, 0.7314, 0.6046], ["O", 0.081, 0.081, 0.5663], ["O", 0.233, 0.0489, 0.9472], ["O", 0.8647, 0.0259, 0.9566], ["O", 0.1246, 0.6576, 0.7438], ["Al", 0.8032, 0.0499, 0.8136], ["O", 0.6097, 0.3039, 0.7888], ["O", 0.4515, 0.4855, 0.9092], ["Al", 0.2495, 0.3202, 0.5216], ["O", 0.652, 0.675, 0.4639], ["O", 0.6186, 0.3223, 0.8721], ["O", 0.8045, 0.0374, 0.7549], ["Si", 0.7273, 0.9387, 0.7264], ["Al", 0.6378, 0.1324, 0.5111], ["Al", 0.1041, 0.4884, 0.54], ["O", 0.4712, 0.2886, 0.9488], ["O", 0.4731, 0.6565, 0.5442], ["O", 0.015, 0.5518, 0.833], ["O", 0.4364, 0.5572, 0.6812], ["O", 0.694, 0.5622, 0.6702], ["Al", 0.1587, 0.1818, 0.9301], ["Al", 0.3231, 0.6101, 0.5347], ["O", 0.7768, 0.8054, 0.736], ["O", 0.4066, 0.8898, 0.4636], ["O", 0.4234, 0.7101, 0.8637], ["Al", 0.7634, 0.7615, 0.7876], ["O", 0.8539, 0.3608, 0.465], ["O", 0.6689, 0.1774, 0.4609], ["O", 0.8665, 0.5159, 0.8976], ["O", 0.0878, 0.6403, 0.9009], ["Al", 0.8998, 0.8814, 0.8598], ["Al", 0.3921, 0.857, 0.8543], ["O", 0.5301, 0.4839, 0.4945], ["O", 0.69, 0.9229, 0.601], ["O", 0.3696, 0.7396, 0.6254], ["O", 0.82, 0.5834, 0.5992], ["Al", 0.8351, 0.3848, 0.926], ["O", 0.8223, 0.7525, 0.6511], ["Si", 0.7383, 0.6545, 0.63], ["Al", 0.3553, 0.7194, 0.6789], ["Al", 0.4322, 0.404, 0.68], ["Si", 0.5215, 0.8987, 0.9356], ["O", 0.6074, 0.7403, 0.7914], ["O", 0.4627, 0.1743, 0.8396], ["O", 0.1937, 0.8725, 0.7924], ["O", 0.6443, 0.1494, 0.9793], ["O", 0.2853, 0.7149, 0.4954], ["O", 0.6917, 0.4202, 0.946], ["O", 0.0759, 0.8584, 0.5354], ["Al", 0.3083, 0.3983, 0.9125], ["O", 0.6857, 0.7655, 0.5387], ["O", 0.3871, 0.3616, 0.448], ["O", 0.7213, 0.3589, 0.6282], ["Al", 0.567, 0.6183, 0.7014], ["O", 0.7153, 0.5128, 0.5309], ["Al", 0.1308, 0.9205, 0.7027], ["O", 0.8177, 0.1381, 0.6076], ["O", 0.4933, 0.0696, 0.4953], ["O", 0.5949, 0.9455, 0.7447], ["Al", 0.5548, 0.3802, 0.7486], ["Si", 0.2669, 0.331, 0.7465], ["O", 0.9807, 0.2106, 0.7071], ["O", 0.8507, 0.027, 0.868], ["O", 0.2123, 0.6101, 0.6689], ["Al", 0.4353, 0.6396, 0.9122], ["O", 0.8041, 0.383, 0.7078], ["Si", 0.1379, 0.5673, 0.8552], ["Si", 0.1394, 0.5548, 0.7106], ["O", 0.1746, 0.8918, 0.6076], ["Al", 0.604, 0.4043, 0.5358], ["O", 0.8861, 0.4039, 0.9801], ["Al", 0.5646, 0.3774, 0.9182], ["Si", 0.6539, 0.8952, 0.5546], ["Al", 0.2011, 0.2383, 0.8393], ["O", 0.3752, 0.3389, 0.6371], ["O", 0.365, 0.2972, 0.5548], ["O", 0.601, 0.5307, 0.7463], ["O", 0.8634, 0.748, 0.8781], ["O", 0.636, 0.6033, 0.9857], ["O", 0.0576, 0.0827, 0.9074], ["O", 0.9995, 0.3576, 0.77], ["Al", 0.6187, 0.6396, 0.5166], ["O", 0.6679, 0.2594, 0.5431], ["O", 0.2622, 0.3019, 0.7943], ["O", 0.0813, 0.2563, 0.9666], ["Al", 0.7712, 0.267, 0.5893], ["O", 0.863, 0.248, 0.9109], ["O", 0.2268, 0.2216, 0.4817], ["O", 0.034, 0.8188, 0.6819], ["Al", 0.0791, 0.0122, 0.6144], ["O", 0.6102, 0.7, 0.6182], ["O", 0.4897, 0.5228, 0.8175], ["O", 0.5842, 0.3662, 0.6925], ["O", 0.7532, 0.9862, 0.6808], ["O", 0.9173, 0.1604, 0.7988], ["Al", 0.5234, 0.0343, 0.8384], ["O", 0.2246, 0.6402, 0.8249], ["O", 0.6613, 0.1072, 0.8287], ["O", 0.5189, 0.75, 0.9404], ["Al", 0.8681, 0.517, 0.8401], ["Al", 0.0395, 0.3383, 0.5946], ["O", 0.8932, 0.3587, 0.5738], ["O", 0.868, 0.8615, 0.4624], ["Al", 0.9243, 0.6548, 0.9122], ["O", 0.6527, 0.9346, 0.9455], ["O", 0.842, 0.3704, 0.8289], ["O", 0.3243, 0.5121, 0.587], ["O", 0.0857, 0.2628, 0.6379], ["Al", 0.2298, 0.7554, 0.7618], ["O", 0.4222, 0.9324, 0.9698], ["Si", 0.7108, 0.4117, 0.6729], ["O", 0.2544, 0.2549, 0.8946], ["O", 0.3786, 0.7246, 0.7764], ["Al", 0.9483, 0.0985, 0.7471], ["Al", 0.3776, 0.6243, 0.8188], ["O", 0.6965, 0.9998, 0.5247], ["Si", 0.9515, 0.8049, 0.6428], ["O", 0.4945, 0.9394, 0.887]]}, "structure_after_r2scan": {"lattice_angstrom": [[11.361, 0.0, 0.0], [0.0, 11.361, 0.0], [0.0, 0.0, 32.096]], "sites_fractional": [["Ge", 0.9683, 0.9584, 0.4441], ["Ge", 0.2626, 0.2656, 0.432], ["Ge", 0.9433, 0.4728, 0.4535], ["Ge", 0.2879, 0.764, 0.4453], ["Ge", 0.4808, 0.0057, 0.4398], ["Ge", 0.7612, 0.2552, 0.4317], ["Ge", 0.487, 0.4683, 0.4394], ["Ge", 0.7472, 0.7629, 0.4389], ["Ge", 0.1104, 0.3875, 0.403], ["Ge", 0.3666, 0.1238, 0.3917], ["Ge", 0.127, 0.8632, 0.4037], ["Ge", 0.3865, 0.6252, 0.3995], ["Ge", 0.6283, 0.3757, 0.393], ["Ge", 0.8855, 0.1143, 0.3978], ["Ge", 0.6247, 0.8897, 0.3981], ["Ge", 0.8677, 0.6241, 0.401], ["Ge", 0.0028, 0.2517, 0.355], ["Ge", 0.2406, 0.9902, 0.3537], ["Ge", 0.0027, 0.7433, 0.3562], ["Ge", 0.2469, 0.505, 0.3564], ["Ge", 0.5006, 0.2486, 0.3518], ["Ge", 0.7519, 0.0048, 0.3528], ["Ge", 0.5041, 0.754, 0.3544], ["Ge", 0.7519, 0.5031, 0.3525], ["Ge", 0.125, 0.125, 0.3097], ["Ge", 0.375, 0.375, 0.3097], ["Ge", 0.125, 0.625, 0.3097], ["Ge", 0.375, 0.875, 0.3097], ["Ge", 0.625, 0.125, 0.3097], ["Ge", 0.875, 0.375, 0.3097], ["Ge", 0.625, 0.625, 0.3097], ["Ge", 0.875, 0.875, 0.3097], ["Ge", 0.0, 0.0, 0.2655], ["Ge", 0.25, 0.25, 0.2655], ["Ge", 0.0, 0.5, 0.2655], ["Ge", 0.25, 0.75, 0.2655], ["Ge", 0.5, 0.0, 0.2655], ["Ge", 0.75, 0.25, 0.2655], ["Ge", 0.5, 0.5, 0.2655], ["Ge", 0.75, 0.75, 0.2655], ["Ge", 0.125, 0.375, 0.2212], ["Ge", 0.375, 0.125, 0.2212], ["Ge", 0.125, 0.875, 0.2212], ["Ge", 0.375, 0.625, 0.2212], ["Ge", 0.625, 0.375, 0.2212], ["Ge", 0.875, 0.125, 0.2212], ["Ge", 0.625, 0.875, 0.2212], ["Ge", 0.875, 0.625, 0.2212], ["Ge", 0.0, 0.25, 0.177], ["Ge", 0.25, 0.0, 0.177], ["Ge", 0.0, 0.75, 0.177], ["Ge", 0.25, 0.5, 0.177], ["Ge", 0.5, 0.25, 0.177], ["Ge", 0.75, 0.0, 0.177], ["Ge", 0.5, 0.75, 0.177], ["Ge", 0.75, 0.5, 0.177], ["Ge", 0.125, 0.125, 0.1327], ["Ge", 0.375, 0.375, 0.1327], ["Ge", 0.125, 0.625, 0.1327], ["Ge", 0.375, 0.875, 0.1327], ["Ge", 0.625, 0.125, 0.1327], ["Ge", 0.875, 0.375, 0.1327], ["Ge", 0.625, 0.625, 0.1327], ["Ge", 0.875, 0.875, 0.1327], ["Ge", 0.0014, 0.0046, 0.0852], ["Ge", 0.2501, 0.2496, 0.088], ["Ge", 0.9962, 0.503, 0.093], ["Ge", 0.2498, 0.7512, 0.0858], ["Ge", 0.5025, 0.9963, 0.0864], ["Ge", 0.7535, 0.2454, 0.0894], ["Ge", 0.4975, 0.5007, 0.0883], ["Ge", 0.7496, 0.7512, 0.0886], ["Ge", 0.1136, 0.3785, 0.0504], ["Ge", 0.3766, 0.125, 0.0422], ["Ge", 0.1261, 0.8758, 0.0381], ["Ge", 0.376, 0.6226, 0.0407], ["Ge", 0.6174, 0.3633, 0.0484], ["Ge", 0.8638, 0.1209, 0.0405], ["Ge", 0.6401, 0.8809, 0.0402], ["Ge", 0.8589, 0.6047, 0.0485], ["Ge", 0.9739, 0.2828, 0.0048], ["Ge", 0.2812, 0.989, 0.9935], ["Ge", 0.9929, 0.7193, 0.0076], ["Ge", 0.2267, 0.502, 0.0043], ["Ge", 0.5214, 0.2293, 0.9995], ["Ge", 0.7305, 0.0181, 0.9852], ["Ge", 0.5416, 0.7169, 0.0018], ["Ge", 0.7302, 0.4802, 0.0007], ["Si", 0.0916, 0.1802, 0.6798], ["O", 0.036, 0.9907, 0.7391], ["O", 0.1833, 0.666, 0.5667], ["O", 0.034, 0.031, 0.4865], ["Al", 0.1867, 0.5674, 0.6119], ["Al", 0.7736, 0.9959, 0.6282], ["O", 0.2204, 0.4761, 0.8714], ["O", 0.397, 0.326, 0.7323], ["Al", 0.1356, 0.9484, 0.9081], ["O", 0.096, 0.3138, 0.5432], ["O", 0.4858, 0.8823, 0.5556], ["Al", 0.9328, 0.3625, 0.7175], ["O", 0.2482, 0.4222, 0.9597], ["O", 0.8027, 0.883, 0.8131], ["Si", 0.1013, 0.7824, 0.5764], ["O", 0.9563, 0.5153, 0.5126], ["O", 0.7585, 0.6051, 0.8092], ["Si", 0.9419, 0.2949, 0.8108], ["Si", 0.575, 0.2395, 0.8332], ["Si", 0.1519, 0.9469, 0.8278], ["O", 0.9158, 0.7107, 0.961], ["O", 0.518, 0.421, 0.5813], ["O", 0.1959, 0.2166, 0.7121], ["O", 0.2436, 0.8148, 0.7101], ["Al", 0.4903, 0.8221, 0.7607], ["O", 0.0454, 0.2862, 0.8442], ["O", 0.2267, 0.4716, 0.5119], ["Si", 0.3863, 0.3816, 0.5911], ["Al", 0.4718, 0.7394, 0.5891], ["Al", 0.8944, 0.1028, 0.9105], ["O", 0.921, 0.9299, 0.6244], ["O", 0.0424, 0.9004, 0.8578], ["Al", 0.6033, 0.5811, 0.7969], ["O", 0.1699, 0.0841, 0.8237], ["O", 0.1223, 0.6263, 0.9838], ["Si", 0.1618, 0.6918, 0.939], ["O", 0.0112, 0.4726, 0.6924], ["Si", 0.1049, 0.988, 0.5279], ["O", 0.1126, 0.0418, 0.6652], ["O", 0.2242, 0.4386, 0.72], ["O", 0.4828, 0.7476, 0.7082], ["O", 0.1309, 0.8281, 0.9412], ["O", 0.2474, 0.9132, 0.868], ["O", 0.2956, 0.6613, 0.9355], ["Al", 0.39, 0.947, 0.5173], ["O", 0.2465, 0.9811, 0.5244], ["Al", 0.8388, 0.4925, 0.5545], ["O", 0.0695, 0.4771, 0.5929], ["O", 0.4445, 0.9185, 0.8104], ["O", 0.9956, 0.7203, 0.6031], ["O", 0.0657, 0.0702, 0.5669], ["O", 0.2287, 0.0459, 0.9451], ["O", 0.8581, 0.0197, 0.9549], ["O", 0.1254, 0.6323, 0.7435], ["Al", 0.7884, 0.0476, 0.813], ["O", 0.5978, 0.3005, 0.7892], ["O", 0.4432, 0.4816, 0.9104], ["Al", 0.2379, 0.3063, 0.5211], ["O", 0.6444, 0.6671, 0.4625], ["O", 0.6063, 0.3171, 0.8731], ["O", 0.7837, 0.0356, 0.7543], ["Si", 0.7089, 0.9362, 0.7253], ["Al", 0.6233, 0.1267, 0.5095], ["Al", 0.0894, 0.4713, 0.5371], ["O", 0.4692, 0.2851, 0.9519], ["O", 0.4561, 0.6519, 0.5421], ["O", 0.0043, 0.5508, 0.8321], ["O", 0.4171, 0.5545, 0.682], ["O", 0.6761, 0.5533, 0.6687], ["Al", 0.1519, 0.1781, 0.9288], ["Al", 0.3074, 0.6005, 0.533], ["O", 0.7615, 0.8047, 0.7355], ["O", 0.3921, 0.8828, 0.4637], ["O", 0.4129, 0.7063, 0.8642], ["Al", 0.7485, 0.7594, 0.7869], ["O", 0.8448, 0.3558, 0.4638], ["O", 0.6577, 0.1757, 0.4605], ["O", 0.8589, 0.5135, 0.8971], ["O", 0.0805, 0.6368, 0.9003], ["Al", 0.887, 0.8801, 0.8589], ["Al", 0.3827, 0.8526, 0.8544], ["O", 0.5184, 0.4815, 0.4937], ["O", 0.677, 0.9134, 0.5993], ["O", 0.3604, 0.7405, 0.6249], ["O", 0.8078, 0.5695, 0.5989], ["Al", 0.8288, 0.3831, 0.9264], ["O", 0.8046, 0.7408, 0.6503], ["Si", 0.7227, 0.6425, 0.628], ["Al", 0.3423, 0.7146, 0.6775], ["Al", 0.4067, 0.4014, 0.6816], ["Si", 0.5119, 0.8961, 0.9364], ["O", 0.5941, 0.7354, 0.7904], ["O", 0.4485, 0.1725, 0.8398], ["O", 0.1738, 0.8652, 0.7895], ["O", 0.6485, 0.1527, 0.9832], ["O", 0.2641, 0.7004, 0.4928], ["O", 0.6859, 0.4196, 0.9466], ["O", 0.06, 0.8495, 0.5345], ["Al", 0.2968, 0.3995, 0.9095], ["O", 0.6709, 0.7594, 0.5361], ["O", 0.3842, 0.3544, 0.4468], ["O", 0.704, 0.348, 0.6268], ["Al", 0.5511, 0.6107, 0.701], ["O", 0.7019, 0.5062, 0.5304], ["Al", 0.1104, 0.9057, 0.7029], ["O", 0.8051, 0.1289, 0.6066], ["O", 0.4791, 0.064, 0.494], ["O", 0.5765, 0.9422, 0.7434], ["Al", 0.5437, 0.3705, 0.7471], ["Si", 0.2542, 0.3152, 0.7436], ["O", 0.9659, 0.2021, 0.7058], ["O", 0.8412, 0.0266, 0.8668], ["O", 0.1934, 0.6021, 0.6648], ["Al", 0.4291, 0.6365, 0.9126], ["O", 0.7856, 0.3728, 0.7061], ["Si", 0.1277, 0.5693, 0.8536], ["Si", 0.1284, 0.5407, 0.7062], ["O", 0.1564, 0.8787, 0.6071], ["Al", 0.5898, 0.3987, 0.5351], ["O", 0.8831, 0.4012, 0.9801], ["Al", 0.5572, 0.3736, 0.9198], ["Si", 0.6403, 0.8885, 0.5527], ["Al", 0.1865, 0.2326, 0.8371], ["O", 0.3584, 0.3357, 0.6374], ["O", 0.349, 0.2863, 0.5562], ["O", 0.586, 0.5233, 0.7461], ["O", 0.8535, 0.7472, 0.8785], ["O", 0.6383, 0.6051, 0.9874], ["O", 0.0502, 0.0797, 0.9063], ["O", 0.9836, 0.3538, 0.7675], ["Al", 0.6039, 0.6321, 0.5147], ["O", 0.6513, 0.2525, 0.5426], ["O", 0.242, 0.3004, 0.7921], ["O", 0.0772, 0.2458, 0.9675], ["Al", 0.7554, 0.2566, 0.5881], ["O", 0.8567, 0.2459, 0.9118], ["O", 0.2255, 0.2101, 0.4803], ["O", 0.0163, 0.8015, 0.6816], ["Al", 0.0627, 0.999, 0.6142], ["O", 0.5968, 0.688, 0.6144], ["O", 0.4783, 0.5208, 0.8187], ["O", 0.5642, 0.3633, 0.691], ["O", 0.7348, 0.9836, 0.6797], ["O", 0.9016, 0.1574, 0.7969], ["Al", 0.5088, 0.0322, 0.839], ["O", 0.2119, 0.646, 0.8234], ["O", 0.6472, 0.1041, 0.8295], ["O", 0.5148, 0.7468, 0.9406], ["Al", 0.8575, 0.515, 0.8393], ["Al", 0.0245, 0.3203, 0.592], ["O", 0.8778, 0.3466, 0.5721], ["O", 0.8598, 0.8562, 0.4624], ["Al", 0.916, 0.6529, 0.9117], ["O", 0.6396, 0.9417, 0.9462], ["O", 0.8309, 0.3687, 0.8279], ["O", 0.3093, 0.5049, 0.5858], ["O", 0.0725, 0.2499, 0.6367], ["Al", 0.217, 0.7423, 0.7622], ["O", 0.4112, 0.9225, 0.971], ["Si", 0.6918, 0.4028, 0.671], ["O", 0.2419, 0.2557, 0.8924], ["O", 0.3673, 0.7215, 0.7769], ["Al", 0.9284, 0.0917, 0.7454], ["Al", 0.366, 0.6215, 0.8194], ["O", 0.6822, 0.9944, 0.5233], ["Si", 0.9343, 0.7918, 0.6421], ["O", 0.4809, 0.9369, 0.8879]]}, "definitions": "The barrier for holes is the channel's valence edge less the insulator's, and that for electrons is the insulator's conduction edge less the channel's. By our own rule, the glass's valence edge passes over one filled level for every 20 anions, which in oxides usually puts it 0.2 to 0.7 eV under the highest, and with nitrogen can put it further. Its conduction edge passes over up to as many empty levels that are spread over fewer than ten atoms.", "run_times": ["r²SCAN and HSE06 on the channel's crystal in our DFT code (8 atoms): 44 s on 16 vCPUs (Intel Xeon).", "melt, quench and vibrations of the glass with PET-MAD, 6 runs (122 atoms): 1,939 to 2,261 s each on 4 vCPUs (AMD EPYC, Intel Xeon).", "r²SCAN relaxation of the glass in our DFT code, 6 runs (122 atoms): 97 to 336 s each on 16 vCPUs (AMD EPYC, Intel Xeon).", "levels of the glass in our DFT code, once with HSE06 and twice with dielectric-dependent PBE0, 6 runs (122 atoms): 254 to 381 s each on 16 vCPUs (Intel Xeon).", "melt and quench of the insulator on the channel with PET-MAD, 10 runs (255 atoms): 656 to 3,814 s each on 16 vCPUs (AMD EPYC, Intel Xeon).", "r²SCAN relaxation of the stack in our DFT code, 10 runs (255 atoms): 214 to 877 s each on 16 vCPUs (AMD EPYC, Intel Xeon)."]}